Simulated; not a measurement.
{"formula": "Mg8Pt2Cu", "space_group": "C2/m", "property": "orbital make-up of the electronic states", "method": {"name": "r²SCAN, with Löwdin's projections of the states", "program": "our DFT code", "known_error": "In our tests on 61 crystals, our DFT code and VASP agreed within 0.05 eV on a centre and 1 point on a share nine times in ten, but another choice of orbitals often changes a share by 10 to 60% of itself, and typically moves a centre by 0.1 eV, or by 0.3 for an early metal's d and 0.7 for a metal's p."}, "notes": ["Our DFT code projects the states on free atoms' orbitals, made orthogonal by Löwdin's method, and our own script averages over energy, so counts and shares are approximate.", "A shell's centre is the mean energy of the middle 80% of its filled states, over all its element's atoms, and its marks are the means around their 10% and 90% points. Its count includes its share of the bonds, so a formally empty shell has one too.", "Energies are from the Fermi level, and states are counted down to −12 eV. A shell may have gaps between its marks, so its centre is a mean and needn't be a level. Weight in a distant band can pull a mark far out, and the centre too.", "Densities of states are of both spins, and are converged to about 5%, except beside narrow peaks and in dips. Those at the Fermi level are averaged over about 0.1 eV, so beside a steep edge they take in its tail.", "These states are calculated without spin–orbit coupling, which would split Pt 5d."], "caution": "Some of these results are doubtful; see the notes after them.", "values": {"filled_shells": {"Pt 5d": {"electrons_per_atom": 9.5, "centre_eV": -3.41, "lower_mark_eV": -4.1, "upper_mark_eV": -2.5}, "Cu 3d": {"electrons_per_atom": 9.9, "centre_eV": -3.14, "lower_mark_eV": -3.5, "upper_mark_eV": -2.9}}, "states_at_the_fermi_level_per_eV_per_atom": 0.35, "mean_states_per_eV_per_atom_in_ranges_from_the_fermi_level": {"−1.5 to 0 eV": 0.34, "−0.3 to 0 eV": 0.35, "0 to 0.3 eV": 0.33, "0 to 1.5 eV": 0.31}, "shares_at_the_fermi_level_percent": {"Pt 5d": 7, "Cu 3d": 1, "the rest": 92}, "states_at_the_fermi_level_per_eV_per_atom_of_its_element": {"Pt 5d": 0.13, "Cu 3d": 0.049}}, "structure": {"cell": {"a": 15.346, "b": 4.472, "c": 6.373, "beta": 111.44}, "sites": [["Mg", "4i", 0.1032, 0, 0.4448], ["Mg", "4i", 0.1663, 0, 0.94], ["Mg", "4i", 0.305, 0, 0.7185], ["Mg", "4i", 0.4772, 0, 0.2282], ["Pt", "4i", 0.3196, 0, 0.3154], ["Cu", "2a", 0, 0, 0]], "relaxed_in": "r²SCAN", "starting_structure": "a calculated one from the Alexandria database"}, "ground_state": {"method": "r²SCAN", "program": "our DFT code", "energy_above_hull_meV_per_atom": 50, "magnetic_order": "none"}, "notes_on_the_results": {"notes": ["Within 1.5 eV of the Fermi level the density of states, per eV and atom and averaged over about 0.1 eV, is highest (0.38) at −0.75 eV. Within 1.5 eV of the Fermi level it is lowest (0.27) at −1.35 eV.", "The rest of the states lies in shells that aren't named, such as most elements' outer s, or in no orbital, as between the atoms. At the Fermi level it is so large that the named shells are a poor description. Most metals' empty p shells aren't projected on, so their neighbours' counts and shares take in part of that weight."]}, "run_times": {"this_property": ["Our DFT code, r²SCAN single point with density of states (11 atoms, 384 k-points, 2,475-point k-mesh for the density of states): 56 s on 16 vCPUs (AMD EPYC)."]}}